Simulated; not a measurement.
{"formula": "C29H20CoN2O3P", "space_group": "C2", "property": "refractive index and optical absorption", "method": {"name": "r²SCAN+rVV10 by independent particles, moved to HSE06's gap, without excitons, local fields, phonons or spin–orbit coupling", "program": "dft", "known_error": "In our tests on three crystals of molecules or rare-gas atoms the refractive index was 6 to 9% too high, partly because their relaxed cells are denser than the measured ones."}, "notes": ["The onsets rest on HSE06's gap, which is too narrow in such crystals, and leave out excitons, which lower a real edge and so take back much of that error, or reverse it. In our two tests, that gap lay 0.3 and 0.4 eV above the measured edge of absorption.", "Coordinates of k are in the reciprocal axes of the conventional cell.", "The remaining notes are on the crystal's structure and ground state.", "In a crystal of molecules, the gap in r²SCAN+rVV10 was typically 35 to 45% narrower than by G₀W₀ in our tests."], "caution": "Some of these results are doubtful; see the notes after them.", "structure": {"cell": {"a": 18.188, "b": 7.065, "c": 12.956, "beta": 134.34}, "sites": [["N", "4c", 0.2237, -0.0073, 0.155], ["H", "4c", 0.048, 0.8056, 0.8097], ["H", "4c", 0.1038, 0.6003, 0.7205], ["H", "4c", 0.1132, 0.0282, 0.5085], ["H", "4c", 0.1044, 0.2743, 0.8035], ["H", "4c", 0.1321, 0.7916, 0.3045], ["H", "4c", 0.1719, 0.3506, 0.0504], ["H", "4c", 0.2014, 0.3678, 0.5986], ["H", "4c", 0.2599, 0.8289, 0.7055], ["H", "4c", 0.2469, 0.0665, 0.9974], ["H", "4c", 0.2572, 0.5766, 0.5103], ["Co", "2a", 0, 0.9846, 0], ["C", "2a", 0, 0.7324, 0], ["C", "4c", 0.0067, 0.7101, 0.2799], ["C", "4c", 0.025, 0.5944, 0.6708], ["C", "4c", 0.0335, 0.1158, 0.1443], ["C", "4c", 0.0453, 0.4677, 0.4425], ["C", "4c", 0.101, 0.1674, 0.6448], ["C", "4c", 0.1081, 0.7024, 0.3447], ["C", "4c", 0.1442, 0.0398, 0.6164], ["C", "4c", 0.1379, 0.1762, 0.7817], ["C", "4c", 0.1378, 0.9853, 0.0949], ["C", "4c", 0.147, 0.4618, 0.5084], ["C", "4c", 0.1781, 0.5803, 0.4593], ["C", "4c", 0.2192, 0.0609, 0.8914], ["C", "4c", 0.2263, 0.9277, 0.7268], ["C", "4c", 0.2359, 0.4395, 0.1357], ["P", "2b", 0, 0.3175, 0.5], ["O", "2a", 0, 0.5706, 0], ["O", "4c", 0.0561, 0.2022, 0.2377]], "relaxed_in": "r²SCAN+rVV10", "starting_structure": "a measured one from the Crystallography Open Database"}, "values": {"refractive_index_at_long_wavelengths": 1.8, "electronic_permittivity": 3.24, "refractive_index_at_589_nm": 1.85, "refractive_index_at_589_nm_by_polarisation": {"along b": 1.8, "at 5° from c": 1.86, "nearly perpendicular to the bc plane": 1.88}, "birefringence_at_long_wavelengths": 0.075, "birefringence_at_589_nm": 0.081, "abbe_number": 24, "onset_of_direct_absorption_at_1_per_μm_eV": 4.69, "onset_above_band_gap_eV": 0.16, "onset_of_direct_absorption_at_10_per_μm_eV": 5.11, "direct_absorption_at_589_nm_per_μm": 0, "efficiency_of_an_ideal_solar_cell_0.5_μm_thick_by_direct_absorption_percent": 0.0}, "ground_state": {"method": "r²SCAN+rVV10", "program": "dft", "energy_above_hull_meV_per_atom": 290, "magnetic_order": "none"}, "notes_on_the_results": {"notes": ["Every transition is moved up by 0.94 eV, which makes the least direct gap 4.58 eV, as in HSE06. The band gap in HSE06 is 4.53 eV, and without phonons nothing is absorbed between the two.", "The transition across r²SCAN+rVV10's least direct gap, at a point near k = (0, 0.43, 0), is forbidden or nearly so: its Kane energy 2|p|²/m is under 0.01 eV. The first transition at that point whose mean Kane energy is 1 eV or more lies 0.98 eV higher.", "Some polarisation reaches 1 per μm at 4.59 eV, and at 4.70 eV all of them do, a spread of 0.11 eV. The first polarisation lies along b and the last at 14° from a, 90° apart. In between, the strongest absorption falls back to 0.57 per μm, at 4.67 eV.", "Up to 12 eV, the mean ε₂, smoothed by 0.1 eV, has peaks of 8.2 at 5.8 eV, 1.2 at 7.6 eV, 2.6 at 8.4 eV and 2.3 at 11.5 eV.", "If this gap lies between the filled and the empty d levels of Co, HSE06 may overstate it, since in pyrite it sets such levels over 1 eV farther apart than GW does (Zhang and Jiang, 2021, Front. Chem. 9, 747972). The onsets would then be too high, and the index too low.", "The remaining notes are on the crystal's structure and ground state.", "Its volume ends 5% smaller than in the measured structure from which it began. The calculation leaves out thermal and zero-point expansion."]}, "run_times": {"this_property": ["HSE06 single point with band energies (56 atoms, 12 k-points, bands at 6 k-points): 55 s on 16 vCPUs (AMD EPYC).", "r²SCAN+rVV10 single point with independent-particle optics (56 atoms, 36 k-points, 239 bands, k·p interpolation between the k-points): 74 s on 16 vCPUs (AMD EPYC).", "r²SCAN+rVV10 single point with independent-particle optics (56 atoms, 36 k-points, 1 k-point for the optics, 92 empty bands): 68 s on 16 vCPUs (AMD EPYC).", "Together these used 53 vCPU-minutes."]}}